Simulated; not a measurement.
{"formula": "BaHfTe3", "space_group": "Pnma", "property": "relaxed structure and formation energy", "method": {"name": "r²SCAN+rVV10", "program": "dft"}, "notes": ["A learned potential took the relaxation's first steps, and DFT finished it. No distortion of lower symmetry was looked for, except any that an order of spins or orbitals brings, so the crystal may be unstable against one.", "The values with spin–orbit coupling rest on a further run, with no atom moved. All the others leave it out.", "The hull is built from a list of measured and predicted phases of these elements, in the same method. Most of those were relaxed by a learned potential and then loosely by DFT, which in a few left the potential's cell as it was.", "In our tests the cohesive energies of 22 transition metals missed by 0.4 eV per atom on average, and a compound carries its elements' errors in proportion.", "A label such as Te1 counts that element's sites, in the structure's order.", "The formation energy is relative to bcc Ba, hcp Hf and trigonal Te.", "Its band edges weren't searched for again with spin–orbit coupling, so its gap with that may be too wide. Its two gaps alone don't show whether spin–orbit coupling has inverted the bands."], "caution": "Some of these results are doubtful; see the notes after them.", "structure": {"cell": {"a": 9.7, "b": 4.279, "c": 16.023}, "sites": [["Ba", "4c", 0.0666, 0.25, 0.1743], ["Hf", "4c", 0.3377, 0.25, 0.9425], ["Te", "4c", 0.2129, 0.25, 0.7855], ["Te", "4c", 0.3356, 0.25, 0.5053], ["Te", "4c", 0.4726, 0.25, 0.1069]], "relaxed_in": "r²SCAN+rVV10", "before_relaxation": {"source": "a calculated one from the Alexandria database", "space_group": "Pnma", "cell": {"a": 9.808, "b": 4.306, "c": 16.191}, "sites": [["Ba", "4c", 0.0627, 0.25, 0.1744], ["Hf", "4c", 0.338, 0.25, 0.9428], ["Te", "4c", 0.2161, 0.25, 0.7857], ["Te", "4c", 0.3352, 0.25, 0.5054], ["Te", "4c", 0.4737, 0.25, 0.1059]]}}, "values": {"formation_energy_eV_per_atom": -1.436, "energy_above_hull_meV_per_atom": 0, "cohesive_energy_eV_per_atom": 4.72, "band_gap_eV": 0.17, "gap_is_direct": false, "least_direct_gap_eV": 0.23, "density_g_per_cm3": 6.98, "volume_Å3_per_atom": 33.26, "magnetic_order": "none", "formation_energy_with_spin_orbit_eV_per_atom": -1.429, "band_gap_with_spin_orbit_eV": 0.1, "least_direct_gap_with_spin_orbit_eV": 0.15, "dimensions_of_bonding": 3, "is_polar": false, "nearest_neighbours_Å": {"Hf–Te": 2.79, "Ba–Te": 3.51}, "neighbours": {"Ba": "9 Te (8 at 3.51 to 3.65 and 1 at 4.08 Å)", "Hf": "6 Te at 2.79 to 2.94 Å [HfTe₆ octahedron, angles 85 to 95°]", "Te1": "1 Hf at 2.79 Å and 4 Ba at 3.51 Å", "Te2": "2 Hf at 2.90 Å (95° apart) and 3 Ba (2 at 3.58 and 1 at 3.65 Å)", "Te3": "3 Hf (2 at 2.93 and 1 at 2.94 Å) and 2 Ba at 3.62 and 4.08 Å"}, "lowest_mixture_of_other_formulas": [{"formula": "HfTe2", "space_group": "P-3m1", "share_of_atoms": 0.6, "formation_energy_eV_per_atom": -0.981, "structure_is_from": "the Materials Project"}, {"formula": "BaTe", "space_group": "Fm-3m", "share_of_atoms": 0.4, "formation_energy_eV_per_atom": -2.114, "structure_is_from": "the Materials Project"}], "energy_above_that_mixture_meV_per_atom": -2}, "notes_on_the_results": {"notes": ["With a gap as narrow as this crystal's, r²SCAN+rVV10 can put the wrong valley lowest, as it does in Ge.", "Through its 9 Te, Ba shares faces with 4 Ba and 1 Hf, edges with 2 Ba and 4 Hf, and corners with 4 Ba and 5 Hf. Through its 6 Te, Hf shares a face with 1 Ba, edges with 4 Ba and 4 Hf, and corners with 5 Ba.", "Another structure of this formula, one built by analogy with a form of BaHfS₃, in space group Pnma too but with its atoms arranged differently, lies 47 meV per atom above the crystal.", "The relaxed crystal is itself among the listed phases, one from our own calculations.", "No moments survive from a start with parallel spins.", "The band gap is indirect, from a point near k = (0, 0.04, 0) to a point near k = (0.17, 0, 0.08). At their nearest, the two edges' k-points lie 0.13 Å⁻¹ apart. The least direct gap lies at a point near k = (0.07, 0.03, 0). Here k is in the reciprocal axes of the conventional cell.", "In r²SCAN+rVV10, a gap as narrow as this crystal's is often half the real one, or less."], "on_the_method": {"known_error": "On compounds with a large volume per atom in our tests, it missed measured formation enthalpies by 0.06 eV per atom and volumes by 1.7% on average. Its competing phases and elements may have used any of our builds. Put on one zero, their energies agreed within 0.13 meV per atom in nine of ten, but about one magnetic run in fifty ended in another state."}}, "run_times": {"relaxation_and_ground_state": ["The learned potential PET-MAD, first guess at the structure, which DFT may not use (20 atoms): 12 s on 4 vCPUs (AMD EPYC).", "r²SCAN+rVV10 single point, 3 runs (20 atoms): from 18 s (20 k-points, light settings) to 44 s (16 k-points, spin-polarised) on 4 vCPUs (AMD EPYC), summing to 86 s.", "r²SCAN+rVV10 single point, 3 runs (20 atoms): from 10 s (20 k-points, spin-polarised, light settings) to 18 s (64 k-points) on 16 vCPUs (AMD EPYC), summing to 44 s.", "r²SCAN+rVV10 relaxation (20 atoms, 60 k-points, 8 steps): 40 s on 16 vCPUs (AMD EPYC).", "r²SCAN+rVV10 single point with band energies, 4 runs (20 atoms, 36 k-points): from 15 s (bands at 10 k-points) to 30 s (bands at 60 k-points) on 16 vCPUs (AMD EPYC), summing to 82 s.", "r²SCAN+rVV10+SOC single point with band energies (20 atoms, 20 k-points, bands at 15 k-points): 26 s on 16 vCPUs (AMD EPYC).", "Together these used 58 vCPU-minutes."]}}